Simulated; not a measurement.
{"formula": "TiAl3", "space_group": "I4/mmm", "property": "vacancy", "of": {"defect": "Al vacancy", "site": ["Al", "4e", 0, 0, 0.4377], "charge": 0}, "method": {"name": "r²SCAN supercell, relaxed in a fixed cell", "program": "dft", "known_error": "In 25 pure metals the vacancy's energy was 0.3 eV from the measured one on average and up to 1.1 eV off; no alloy or metallic compound was checked, and of magnetic compounds only two oxides, whose O vacancies were 0.3 and 0.9 eV too high."}, "notes": ["It is in a supercell of 80 atoms that repeats every 8.6 Å.", "In the compound the chemical potential of Al is at most its element's, and wherever it is lower, the vacancy costs less by as much.", "An element's sites are numbered in the order in which the structure lists them."], "structure": {"cell": {"a": 3.853, "c": 33.607}, "sites": [["Ti", "4e", 0, 0, 0.0583], ["Ti", "4e", 0, 0, 0.3136], ["Al", "4c", 0, 0.5, 0], ["Al", "4d", 0, 0.5, 0.25], ["Al", "4e", 0, 0, 0.1873], ["Al", "4e", 0, 0, 0.4377], ["Al", "8g", 0, 0.5, 0.1236]], "relaxed_in": "r²SCAN", "starting_structure": "a calculated one from the Materials Cloud three-dimensional crystals database, as copied in the data set Massive Atomic Diversity"}, "values": {"formation_energy_with_its_atom_put_in_its_element_eV": 1.98, "the_same_with_no_atom_moved_eV": 2.09, "element_as": "fcc Al (space group Fm-3m)", "change_of_net_moment_muB": 0.0}, "ground_state": {"method": "r²SCAN", "program": "dft", "energy_above_hull_meV_per_atom": 0, "magnetic_order": "none"}, "notes_on_the_results": {"notes": ["Of the sites that DFT relaxed, the cheapest is Al4.", "Relaxing moves the nearest atoms: 4 Ti by 0.05 Å outwards on average; 8 Al by 0.05 Å inwards on average.", "A learned potential (PET-OMat) gave DFT its first guesses, and found no other low minimum by pushing the atoms around this vacancy. Also relaxed: Al1, 0.05 eV higher (its largest move is Al's 0.10 Å); Al3, 0.41 eV higher (its largest move is Ti's 0.06 Å); Al5, 0.69 eV higher (its largest move is Al's 0.08 Å); Al2, 0.80 eV higher."]}, "run_times": {"this_property": ["The learned potential PET-OMat, relaxations of a supercell with a vacancy (79 atoms, 5 defect positions): 55 s on 16 vCPUs (AMD EPYC).", "r²SCAN relaxation in a fixed cell, 6 runs (18 k-points, 4 steps): from 85 s to 7.6 min (both of those: 79 atoms) on 16 vCPUs, summing to 29 min.", "r²SCAN single point, 18 runs: from 47 s (79 atoms, 18 k-points) to 14 min (79 atoms, 140 k-points) on 16 vCPUs, summing to 86 min.", "r²SCAN single point (16 atoms, 90 k-points): 20 s on 4 vCPUs (Intel Xeon).", "Together these used 31 vCPU-hours.", "Its runs, timed or not, include those on the perfect crystal, but not any shared ones behind its element's energy."]}}